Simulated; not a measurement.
{"formula": "Cs2Pb2BrCl5", "space_group": "Amm2", "property": "effective masses", "method": {"name": "r²SCAN+rVV10 without spin–orbit coupling or phonons, as the bare bands' conductivity masses, averaged over each edge's carriers at 300 K", "program": "The DFT code and BoltzTraP2 26.3.1", "known_error": "Without spin–orbit coupling, masses in compounds of Tl, Pb, Bi, Po or At can be far off, and in our tests on two lead chalcogenides were about four times the measured ones or more."}, "notes": ["A carrier's mass is the harmonic mean over directions.", "The distance to the next band is the least at one k-point, among the states within 0.1 eV of the edge.", "Spin–orbit coupling on its heavy atoms can change the masses markedly.", "Coordinates of k are in the reciprocal axes of the conventional cell.", "The remaining notes are on the crystal's structure and ground state.", "Without spin–orbit coupling, the gap in r²SCAN+rVV10 of a halide of Tl or Pb is typically about 10% too narrow.", "With spin–orbit coupling a gap in r²SCAN+rVV10 is usually too narrow, so it needn't be nearer the real one than the gap without."], "values": {"electron_mass_mₑ": 0.32, "electron_masses_by_direction_mₑ": {"along a": 0.13, "along b": 0.89, "along c": 1.1}, "electron_density_of_states_mass_mₑ": 0.52, "effective_density_of_conduction_states_at_300_K_per_cm3": 9.4e+18, "conduction_bottom_at": "zone-boundary point k = (0.5, 0, 0)", "distance_to_the_next_conduction_band_eV": 0.03, "hole_mass_mₑ": 0.29, "hole_masses_by_direction_mₑ": {"along a": 0.26, "along b": 0.26, "along c": 0.35}, "hole_density_of_states_mass_mₑ": 0.28, "effective_density_of_valence_states_at_300_K_per_cm3": 3.6e+18, "valence_top_at": "zone-boundary point k = (0.5, 0, 0)", "distance_to_the_next_valence_band_eV": 1.25}, "structure": {"cell": {"a": 5.72, "b": 11.3, "c": 11.01}, "sites": [["Cs", "2a", 0, 0, 0], ["Cs", "2a", 0, 0, 0.4837], ["Pb", "4e", 0.5, 0.2416, 0.7277], ["Br", "2b", 0.5, 0, 0.2799], ["Cl", "2b", 0.5, 0, 0.6611], ["Cl", "4d", 0, 0.2419, 0.7267], ["Cl", "4e", 0.5, 0.1876, 0.9783]], "relaxed_in": "r²SCAN+rVV10", "starting_structure": "a calculated one, made by putting other elements into a structure from the Materials Project or the Crystallography Open Database and relaxing it with the learned potential PET-OMat"}, "ground_state": {"method": "r²SCAN+rVV10", "program": "dft", "energy_above_hull_meV_per_atom": 18, "magnetic_order": "none"}, "run_times": {"this_property": ["r²SCAN+rVV10 single point with band energies (10 atoms, 24 k-points, bands at 34 k-points): 22 s on 4 vCPUs (Intel Xeon).", "r²SCAN+rVV10 single point with band energies, 5 runs (10 atoms, 24 k-points): from 13 s (bands at 249 k-points) to 37 s (bands at 320 k-points) on 16 vCPUs, summing to 2.1 min.", "BoltzTraP2, band interpolation and Boltzmann transport (10 atoms, 4 bands, 660 irreducible k-points): 11 s on 4 vCPUs (AMD EPYC).", "Together these used 36 vCPU-minutes."]}}